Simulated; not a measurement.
{"formula": "C24H32FeN8O4", "space_group": "P-1", "property": "electric field gradients and quadrupole couplings", "method": {"name": "r²SCAN+rVV10", "program": "dft", "known_error": "In our tests on 74 crystals, none a known magnet or with a U, 83 quadrupole couplings lay typically 10% from the measured ones, but small ones can be far off, and in four salts with nearly degenerate d orbitals Fe's Mössbauer splittings were mostly 1.6 to 3 times too large."}, "notes": ["The gradients are for atoms at rest. Vzz is the tensor's principal value of largest size. A coupling is the size of eQVzz/h, for the isotope's tabulated quadrupole moment Q (Stone, IAEA, INDC(NDS)-0833, 2021). A site's number counts its element's sites in the structure's order.", "The gradients are those of the magnetic state, whose order, uneven filling of the orbitals or slight distortion can give a site a gradient or an asymmetry that the structure's symmetry forbids. Where it makes a site's atoms differ, the largest is given. An NQR line leaves out the hyperfine field of that order, which would split it.", "Our tests had no ²H, and no ¹⁴N in a molecule. Where water or a CH₃, NH₃ or NH₄ group turns, a measured coupling is an average, and can be far smaller.", "The remaining notes are on the crystal's structure and ground state.", "Without a U, the gap in r²SCAN+rVV10 of a compound with moments on an open d shell can be several times too narrow.", "r²SCAN+rVV10 can choose the wrong magnetic order, or give one to a crystal that really has none."], "caution": "The crystal's structure or ground state is in some doubt; see the notes after the results.", "structure": {"cell": {"a": 7.291, "b": 8.616, "c": 11.312, "alpha": 78.6, "beta": 89.53, "gamma": 69.92}, "sites": [["N", "2i", 0.1664, 0.593, 0.4731], ["N", "2i", 0.2022, 0.9897, 0.1311], ["N", "2i", 0.2135, 0.99, 0.8779], ["N", "2i", 0.2809, 0.4724, 1.0187], ["H", "2i", 0.0058, 0.3989, 0.6775], ["H", "2i", 0.0565, 0.2047, 0.6309], ["H", "2i", 0.0166, 0.7903, 0.5503], ["H", "2i", 0.1324, 0.6647, 0.8782], ["H", "2i", 0.1557, 0.716, 0.2908], ["H", "2i", 0.2523, 0.3407, 0.1916], ["H", "2i", 0.2485, 0.3425, 0.4516], ["H", "2i", 0.3183, 0.5222, 0.1874], ["H", "2i", 0.283, 0.2507, 0.9679], ["H", "2i", 0.2478, 0.9205, 0.4082], ["H", "2i", 0.2504, 0.9261, 0.6248], ["H", "2i", 0.2989, 0.4128, 0.8477], ["H", "2i", 0.3771, 0.3769, 0.571], ["H", "2i", 0.4293, 0.4364, 0.4179], ["H", "2i", 0.493, 0.3329, 0.1583], ["H", "2i", 0.5052, 0.2922, 0.9508], ["Fe", "1a", 0, 0, 0], ["C", "2i", 0.06, 0.6808, 0.3576], ["C", "2i", 0.1338, 0.6649, 0.57], ["C", "2i", 0.164, 0.6307, 0.9766], ["C", "2i", 0.3393, 0.4137, 0.1469], ["C", "2i", 0.3141, 0.4279, 0.4787], ["C", "2i", 0.3457, 0.3498, 0.9414], ["C", "2i", 0.3397, 0.9863, 0.1852], ["C", "2i", 0.3435, 1.0019, 0.8202], ["C", "2i", 0.3576, 0.9571, 0.4481], ["C", "2i", 0.3583, 0.9613, 0.5698], ["C", "2i", 0.5015, 0.9867, 0.2479], ["C", "2i", 0.4999, 0.9947, 0.3757], ["O", "2i", 0.0969, 0.7334, 0.0434], ["O", "2i", 0.2193, 0.6029, 0.6706]], "relaxed_in": "r²SCAN+rVV10", "starting_structure": "a measured one from the Crystallography Open Database"}, "values": {"sites": {"N1": {"Vzz_1e21_V_per_m2": -7.91, "asymmetry": 0.09, "Vzz_axis": "at 89° to its shortest bond (to C)", "isotope": "14N", "quadrupole_coupling_size_MHz": 3.91, "highest_NQR_line_MHz": 3.02}, "N2": {"Vzz_1e21_V_per_m2": 5.29, "asymmetry": 0.7, "Vzz_axis": "at 89° to its shortest bond (to C)", "isotope": "14N", "quadrupole_coupling_size_MHz": 2.61, "highest_NQR_line_MHz": 2.42}, "N3": {"Vzz_1e21_V_per_m2": 5.34, "asymmetry": 0.65, "Vzz_axis": "at 90° to its shortest bond (to C)", "isotope": "14N", "quadrupole_coupling_size_MHz": 2.64, "highest_NQR_line_MHz": 2.41}, "N4": {"Vzz_1e21_V_per_m2": -6.96, "asymmetry": 0.1, "Vzz_axis": "at 89° to its shortest bond (to C)", "isotope": "14N", "quadrupole_coupling_size_MHz": 3.44, "highest_NQR_line_MHz": 2.67}, "H1": {"Vzz_1e21_V_per_m2": 2.69, "asymmetry": 0.07, "isotope": "2H", "quadrupole_coupling_size_MHz": 0.186, "highest_NQR_line_MHz": 0.143}, "H2": {"Vzz_1e21_V_per_m2": 2.77, "asymmetry": 0.08, "isotope": "2H", "quadrupole_coupling_size_MHz": 0.192, "highest_NQR_line_MHz": 0.148}, "H3": {"Vzz_1e21_V_per_m2": 2.49, "asymmetry": 0.07, "isotope": "2H", "quadrupole_coupling_size_MHz": 0.172, "highest_NQR_line_MHz": 0.132}, "H4": {"Vzz_1e21_V_per_m2": 2.48, "asymmetry": 0.07, "isotope": "2H", "quadrupole_coupling_size_MHz": 0.171, "highest_NQR_line_MHz": 0.131}, "H5": {"Vzz_1e21_V_per_m2": 2.69, "asymmetry": 0.05, "isotope": "2H", "quadrupole_coupling_size_MHz": 0.186, "highest_NQR_line_MHz": 0.142}, "H6": {"Vzz_1e21_V_per_m2": 2.73, "asymmetry": 0.07, "isotope": "2H", "quadrupole_coupling_size_MHz": 0.188, "highest_NQR_line_MHz": 0.145}, "H7": {"Vzz_1e21_V_per_m2": 2.74, "asymmetry": 0.07, "isotope": "2H", "quadrupole_coupling_size_MHz": 0.189, "highest_NQR_line_MHz": 0.145}, "H8": {"Vzz_1e21_V_per_m2": 2.81, "asymmetry": 0.07, "isotope": "2H", "quadrupole_coupling_size_MHz": 0.194, "highest_NQR_line_MHz": 0.149}, "H9": {"Vzz_1e21_V_per_m2": 2.68, "asymmetry": 0.08, "isotope": "2H", "quadrupole_coupling_size_MHz": 0.185, "highest_NQR_line_MHz": 0.142}, "H10": {"Vzz_1e21_V_per_m2": 2.87, "asymmetry": 0.08, "isotope": "2H", "quadrupole_coupling_size_MHz": 0.198, "highest_NQR_line_MHz": 0.152}, "H11": {"Vzz_1e21_V_per_m2": 2.83, "asymmetry": 0.08, "isotope": "2H", "quadrupole_coupling_size_MHz": 0.196, "highest_NQR_line_MHz": 0.151}, "H12": {"Vzz_1e21_V_per_m2": 2.64, "asymmetry": 0.09, "isotope": "2H", "quadrupole_coupling_size_MHz": 0.182, "highest_NQR_line_MHz": 0.141}, "H13": {"Vzz_1e21_V_per_m2": 2.76, "asymmetry": 0.05, "isotope": "2H", "quadrupole_coupling_size_MHz": 0.191, "highest_NQR_line_MHz": 0.146}, "H14": {"Vzz_1e21_V_per_m2": 2.67, "asymmetry": 0.06, "isotope": "2H", "quadrupole_coupling_size_MHz": 0.184, "highest_NQR_line_MHz": 0.141}, "H15": {"Vzz_1e21_V_per_m2": 2.75, "asymmetry": 0.07, "isotope": "2H", "quadrupole_coupling_size_MHz": 0.19, "highest_NQR_line_MHz": 0.146}, "H16": {"Vzz_1e21_V_per_m2": 2.69, "asymmetry": 0.08, "isotope": "2H", "quadrupole_coupling_size_MHz": 0.186, "highest_NQR_line_MHz": 0.143}, "Fe": {"Vzz_1e21_V_per_m2": 18.8, "asymmetry": 0.13}, "C1": {"Vzz_1e21_V_per_m2": 3.16, "asymmetry": 0.04}, "C2": {"Vzz_1e21_V_per_m2": 3.25, "asymmetry": 0.54}, "C3": {"Vzz_1e21_V_per_m2": 3.46, "asymmetry": 0.62}, "C4": {"Vzz_1e21_V_per_m2": 3.26, "asymmetry": 0.23}, "C5": {"Vzz_1e21_V_per_m2": 3.14, "asymmetry": 0.19}, "C6": {"Vzz_1e21_V_per_m2": 3.61, "asymmetry": 0.14}, "C7": {"Vzz_1e21_V_per_m2": -3.55, "asymmetry": 0.03}, "C8": {"Vzz_1e21_V_per_m2": -3.54, "asymmetry": 0.04}, "C9": {"Vzz_1e21_V_per_m2": 2.23, "asymmetry": 0.28}, "C10": {"Vzz_1e21_V_per_m2": 2.31, "asymmetry": 0.2}, "C11": {"Vzz_1e21_V_per_m2": -3.26, "asymmetry": 0.39}, "C12": {"Vzz_1e21_V_per_m2": 2.14, "asymmetry": 0.77}, "O1": {"Vzz_1e21_V_per_m2": -12.6, "asymmetry": 0.67, "isotope": "17O", "quadrupole_coupling_size_MHz": 7.81, "highest_NQR_line_MHz": 2.18}, "O2": {"Vzz_1e21_V_per_m2": -13.9, "asymmetry": 0.3, "isotope": "17O", "quadrupole_coupling_size_MHz": 8.62, "highest_NQR_line_MHz": 2.54}}}, "ground_state": {"method": "r²SCAN+rVV10", "program": "dft", "energy_above_hull_meV_per_atom": 206, "magnetic_order": "antiferromagnetic"}, "notes_on_the_results": {"notes": ["By Löwdin's projections, N1's p orbital along the axis of Vzz holds 1.56 electrons, and the two across it 1.18 each on average; N3's p orbital along the axis of Vzz holds 1.14 electrons, and the two across it 1.39 each on average; N4's p orbital along the axis of Vzz holds 1.52 electrons, and the two across it 1.18 each on average. These counts move charge from anions to cations, so they compare only between sites with like neighbours, and to about 0.03 electron. In our tests such counts followed large changes of a gradient, but not always those of about 10%.", "The remaining notes are on the crystal's structure and ground state.", "The crystal's relaxation moved far from the starting structure."]}, "run_times": {"this_property": ["r²SCAN+rVV10 single point with electric field gradients (138 atoms, 32 k-points, spin-polarised): 5.7 min on 16 vCPUs (AMD EPYC).", "r²SCAN+rVV10 single point (138 atoms, 32 k-points, spin-polarised): 8.0 min on 16 vCPUs (AMD EPYC).", "Together these used 3.7 vCPU-hours."]}}